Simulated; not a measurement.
{"formula": "Sc3PtAu2In3", "space_group": "P-62m", "property": "relaxed structure and formation energy", "method": {"name": "r²SCAN", "program": "our DFT code", "known_error": "On alloys and other crystals with few anions or none in our tests, it missed measured formation enthalpies by 0.05 eV per atom and volumes by 1.5% on average. Its competing phases and elements may have used any of our builds. Put on one zero, their energies agreed within 0.13 meV per atom in nine of ten, but about one magnetic run in fifty ended in another state."}, "notes": ["A learned potential took the relaxation's first steps, and DFT finished it. No distortion of lower symmetry was looked for, except any that an order of spins or orbitals brings, so the crystal may be unstable against one.", "The values with spin–orbit coupling rest on a further run, with no atom moved. All the others leave it out. In our tests on six compounds, our DFT code and VASP differed by 0.01 eV per atom on average in the coupling's effect on the formation energy.", "The hull is built from a list of measured and predicted phases of these elements, in the same method. Most of those were relaxed by a learned potential and then loosely by DFT, which in a few left the potential's cell as it was.", "In our tests the cohesive energies of 22 transition metals missed by 0.4 eV per atom on average, and a compound carries its elements' errors in proportion.", "The states at the Fermi level are averaged over about 0.1 eV.", "The formation energy is relative to hcp Sc (ferromagnetic in r²SCAN, unlike the real metal; the moments lower that metal by about 40 meV per Sc atom), fcc Pt, fcc Au and tetragonal In.", "Our list of phases has no other structure of this formula, so none was compared."], "values": {"formation_energy_eV_per_atom": -0.851, "energy_above_hull_meV_per_atom": 0, "cohesive_energy_eV_per_atom": 4.38, "band_gap_eV": 0.0, "states_at_fermi_level_per_eV_per_atom": 0.39, "unenhanced_sommerfeld_coefficient_mJ_per_K2_per_mol_of_atoms": 0.93, "density_g_per_cm3": 9.83, "volume_Å3_per_atom": 20.05, "magnetic_order": "none", "formation_energy_with_spin_orbit_eV_per_atom": -0.869, "band_gap_with_spin_orbit_eV": 0.0, "states_at_fermi_level_with_spin_orbit_per_eV_per_atom": 0.36, "dimensions_of_bonding": 3, "is_polar": false, "nearest_neighbours_Å": {"Pt–In": 2.73, "Au–In": 2.81, "Sc–Au": 2.96}, "neighbours": {"Sc": "4 Au at 2.96 Å, 1 Pt at 2.97 Å, 6 In (2 at 3.15 and 4 at 3.19 Å) and 2 Sc at 3.60 Å", "Pt": "6 In at 2.73 Å and 3 Sc at 2.97 Å", "Au": "3 In at 2.81 Å and 6 Sc at 2.96 Å", "In": "2 Pt at 2.73 Å, 2 Au at 2.81 Å and 6 Sc (2 at 3.15 and 4 at 3.19 Å)"}, "shortest_distances_of_other_pairs_Å": {"In–In": 3.55, "Pt–Pt": 3.6, "Au–Au": 3.6}, "lowest_mixture_of_other_formulas": [{"formula": "ScAuIn", "space_group": "P-62c", "share_of_atoms": 0.667, "formation_energy_eV_per_atom": -0.748, "structure_is_by_analogy": true}, {"formula": "ScPtIn", "space_group": "P-62m", "share_of_atoms": 0.333, "formation_energy_eV_per_atom": -1.027, "structure_is_from": "the Materials Project"}], "energy_above_that_mixture_meV_per_atom": -10}, "structure": {"cell": {"a": 7.607, "c": 3.6}, "sites": [["Sc", "3f", 0.3909, 0, 0], ["Pt", "1a", 0, 0, 0], ["Au", "2d", "1/3", "2/3", 0.5], ["In", "3g", 0.7302, 0, 0.5]], "relaxed_in": "r²SCAN", "before_relaxation": {"source": "a calculated one from the Open Quantum Materials Database", "space_group": "P-62m", "cell": {"a": 7.684, "c": 3.58}, "sites": [["Sc", "3f", 0.3893, 0, 0], ["Pt", "1a", 0, 0, 0], ["Au", "2d", "1/3", "2/3", 0.5], ["In", "3g", 0.7284, 0, 0.5]]}}, "notes_on_the_results": {"notes": ["The relaxed crystal is itself among the listed phases, one from our own calculations.", "No lower state came from starting with parallel spins."]}, "run_times": {"relaxation_and_ground_state": ["The learned potential PET-MAD, first guess at the structure, which DFT may not use (9 atoms): 13 s on 4 vCPUs (AMD EPYC).", "Our DFT code, r²SCAN single point, 5 runs (9 atoms): from 12 s (63 k-points, spin-polarised) to 28 s (686 k-points) on 4 vCPUs (AMD EPYC), summing to 94 s.", "Our DFT code, r²SCAN relaxation (9 atoms, 275 k-points, 5 steps): 21 s on 4 vCPUs (AMD EPYC).", "Our DFT code, r²SCAN relaxation (9 atoms, 686 k-points, 4 steps): 16 s on 16 vCPUs (AMD EPYC).", "Our DFT code, r²SCAN single point with band energies (9 atoms, 275 k-points, bands at 132 k-points): 11 s on 16 vCPUs (AMD EPYC).", "Our DFT code, r²SCAN single point with density of states (9 atoms, 128 k-points, 1,024-point k-mesh for the density of states): 19 s on 4 vCPUs (AMD EPYC).", "Our DFT code, r²SCAN+SOC single point with density of states (9 atoms, 128 k-points, 1,024-point k-mesh for the density of states): 26 s on 16 vCPUs (AMD EPYC).", "Together these used 24 vCPU-minutes."]}}